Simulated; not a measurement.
{"series": "Exchange of hydroxide, oxide or water for Cl⁻, and a proton, to give Pt(IV) with n × chloride, at a net charge of 0", "what_changes": "the number of ligands, n", "about": "These values are gathered from the members' own records, and the series may have further members that aren't given here. A pair of members is compared in the methods that have both. The methods disagree on it if two put it in opposite orders, each by more than any stated margin, and it's otherwise too close to tell if one is within that margin. Signs are counted likewise. A percentage is null where the mean size is within the margin. Agreement between methods doesn't show that they're right.", "quantities": [{"quantity": "log₁₀ K of exchange, with 12 outer waters", "methods_and_checks": ["Single points in def2-TZVPD and SMD water, with any CCSD(T) in a local approximation (DLPNO) and near its basis limit, on B3LYP-D4's structures and vibrations of the lowest forms that a learned potential proposed, at 25 °C. Any CCSD(T) has ωB97M-V's outer waters. All methods share their arrangements, which scatter by about 6 kJ/mol a solute, so small differences between members may be chance. We found too few measured constants of this sort to check it. As a rough guide, this is the check of our binding constants. Against 553 binding constants that were measured, or follow from measured constants, ωB97M-V's values with 12 outer waters were 2.5 powers of ten off on average (50% of their mean size), with a mean error of +1.8."], "members": [{"member": "n = 1", "note": "[Pt(OH)₄(H₂O)₂] + Cl⁻ + H⁺ ⇌ [PtCl(OH)₃(H₂O)₂] + H₂O.", "ωB97M-V": 6.5, "PBE0-D3(BJ)": 6.1, "r²SCAN-D4": 5.1, "CCSD(T)": 8.4}, {"member": "n = 2", "note": "[PtCl(OH)₃(H₂O)₂] + Cl⁻ + H⁺ ⇌ [PtCl₂(OH)₂(H₂O)₂] + H₂O.", "ωB97M-V": 2.6, "PBE0-D3(BJ)": 1.6, "r²SCAN-D4": 0.6, "CCSD(T)": 4.6}, {"member": "n = 3", "note": "[PtCl₂(OH)₂(H₂O)₂] + Cl⁻ + H⁺ ⇌ [PtCl₃(OH)(H₂O)₂] + H₂O.", "ωB97M-V": 4.9, "PBE0-D3(BJ)": 4.4, "r²SCAN-D4": 2.8, "CCSD(T)": 6.8}, {"member": "n = 4", "note": "[PtCl₃(OH)(H₂O)₂] + Cl⁻ + H⁺ ⇌ [PtCl₄(H₂O)₂] + H₂O.", "ωB97M-V": 3.8, "PBE0-D3(BJ)": 2.9, "r²SCAN-D4": 1.6, "CCSD(T)": 6.0}], "agreement": {"margin": 0.5, "all methods": {"on_each_member's_sign": {"agree": 4, "disagree": 0}, "on_each_pair's_order": {"agree": 6, "disagree": 0}}, "PBE0-D3(BJ) against ωB97M-V": {"on_each_member's_sign": {"agree": 4, "disagree": 0}, "on_each_pair's_order": {"agree": 6, "disagree": 0}, "mean_difference": -0.7, "mean_absolute_difference_as_percent_of_the_mean_size": 15.7, "mean_absolute_difference_in_changes_between_members_as_percent_of_their_mean_size": 17.2}, "r²SCAN-D4 against ωB97M-V": {"on_each_member's_sign": {"agree": 4, "disagree": 0}, "on_each_pair's_order": {"agree": 6, "disagree": 0}, "mean_difference": -1.93, "mean_absolute_difference_as_percent_of_the_mean_size": 43.3, "mean_absolute_difference_in_changes_between_members_as_percent_of_their_mean_size": 19.5}, "CCSD(T) against ωB97M-V": {"on_each_member's_sign": {"agree": 4, "disagree": 0}, "on_each_pair's_order": {"agree": 6, "disagree": 0}, "mean_difference": 2.0, "mean_absolute_difference_as_percent_of_the_mean_size": 44.9, "mean_absolute_difference_in_changes_between_members_as_percent_of_their_mean_size": 7.8}}}, {"quantity": "log₁₀ K of exchange, with no outer waters", "methods_and_checks": ["Single points in def2-TZVPD and SMD water, with any CCSD(T) in a local approximation (DLPNO) and near its basis limit, on B3LYP-D4's structures and vibrations of the lowest forms that a learned potential proposed, at 25 °C. Each species' form was chosen by ωB97M-V, allowing for outer waters, and so needn't be its lowest without them, or in another method. We found too few measured constants of this sort to check it. As a rough guide, this is the check of our binding constants. Against 553 binding constants that were measured, or follow from measured constants, ωB97M-V's values with no outer waters were 9.3 powers of ten off on average (185% of their mean size), with a mean error of +9.3."], "members": [{"member": "n = 1", "note": "[Pt(OH)₄(H₂O)₂] + Cl⁻ + H⁺ ⇌ [PtCl(OH)₃(H₂O)₂] + H₂O.", "ωB97M-V": 12.7, "PBE0-D3(BJ)": 16.2, "r²SCAN-D4": 14.9, "LC-ωPBE-D3(BJ)": 15.7, "CCSD(T)": 16.2}, {"member": "n = 2", "note": "[PtCl(OH)₃(H₂O)₂] + Cl⁻ + H⁺ ⇌ [PtCl₂(OH)₂(H₂O)₂] + H₂O.", "ωB97M-V": 11.0, "PBE0-D3(BJ)": 14.5, "r²SCAN-D4": 12.9, "LC-ωPBE-D3(BJ)": 14.1, "CCSD(T)": 14.7}, {"member": "n = 3", "note": "[PtCl₂(OH)₂(H₂O)₂] + Cl⁻ + H⁺ ⇌ [PtCl₃(OH)(H₂O)₂] + H₂O.", "ωB97M-V": 9.6, "PBE0-D3(BJ)": 12.9, "r²SCAN-D4": 11.2, "LC-ωPBE-D3(BJ)": 12.8, "CCSD(T)": 13.2}, {"member": "n = 4", "note": "[PtCl₃(OH)(H₂O)₂] + Cl⁻ + H⁺ ⇌ [PtCl₄(H₂O)₂] + H₂O.", "ωB97M-V": 9.3, "PBE0-D3(BJ)": 12.5, "r²SCAN-D4": 10.6, "LC-ωPBE-D3(BJ)": 12.4, "CCSD(T)": 13.2}], "agreement": {"margin": 0.5, "all methods": {"on_each_member's_sign": {"agree": 4, "disagree": 0}, "on_each_pair's_order": {"agree": 5, "disagree": 0, "too_close_to_tell": 1}}, "PBE0-D3(BJ) against ωB97M-V": {"on_each_member's_sign": {"agree": 4, "disagree": 0}, "on_each_pair's_order": {"agree": 5, "disagree": 0, "too_close_to_tell": 1}, "mean_difference": 3.38, "mean_absolute_difference_as_percent_of_the_mean_size": 31.7, "mean_absolute_difference_in_changes_between_members_as_percent_of_their_mean_size": 9.5}, "r²SCAN-D4 against ωB97M-V": {"on_each_member's_sign": {"agree": 4, "disagree": 0}, "on_each_pair's_order": {"agree": 5, "disagree": 0, "too_close_to_tell": 1}, "mean_difference": 1.75, "mean_absolute_difference_as_percent_of_the_mean_size": 16.4, "mean_absolute_difference_in_changes_between_members_as_percent_of_their_mean_size": 25.9}, "LC-ωPBE-D3(BJ) against ωB97M-V": {"on_each_member's_sign": {"agree": 4, "disagree": 0}, "on_each_pair's_order": {"agree": 5, "disagree": 0, "too_close_to_tell": 1}, "mean_difference": 3.1, "mean_absolute_difference_as_percent_of_the_mean_size": 29.1, "mean_absolute_difference_in_changes_between_members_as_percent_of_their_mean_size": 5.2}, "CCSD(T) against ωB97M-V": {"on_each_member's_sign": {"agree": 4, "disagree": 0}, "on_each_pair's_order": {"agree": 5, "disagree": 0, "too_close_to_tell": 1}, "mean_difference": 3.67, "mean_absolute_difference_as_percent_of_the_mean_size": 34.5, "mean_absolute_difference_in_changes_between_members_as_percent_of_their_mean_size": 11.2}}}, {"quantity": "the product's shortest bond from the centre to that ligand, in Å", "methods_and_checks": ["B3LYP-D4 in C-PCM water, with no outer waters. Each species' form was chosen by ωB97M-V, allowing for outer waters, and so needn't be its lowest without them, or in another method."], "members": [{"member": "n = 1", "note": "In [PtCl(OH)₃(H₂O)₂].", "B3LYP-D4": 2.374}, {"member": "n = 2", "note": "In [PtCl₂(OH)₂(H₂O)₂].", "B3LYP-D4": 2.351}, {"member": "n = 3", "note": "In [PtCl₃(OH)(H₂O)₂].", "B3LYP-D4": 2.297}, {"member": "n = 4", "note": "In [PtCl₄(H₂O)₂].", "B3LYP-D4": 2.296}]}]}